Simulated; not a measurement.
{"formula": "Cs4PbO3", "space_group": "P2_1", "property": "surface energy and band edges", "of": {"face": "(0 0 1)", "termination": "Cs, with 2 Cs at 0.32 Å beneath it as cut"}, "method": {"name": "r²SCAN+rVV10 on a slab, with HSE06 for the band edges that are marked so", "program": "dft", "known_error": "In our tests on ten faces, ionisation energies were on average 0.4 eV off in HSE06 and 0.8 in r²SCAN, and up to 1.1 and 1.7 too low (MgO), and seven faces' affinities 0.3 and 0.4 eV off on average, and up to 0.9 and 1.2; the surface energy is untested."}, "notes": ["The cut breaks 9.7 Cs–O (2.86 to 3.58 Å) bonds per nm², for the two new faces together.", "The slab is bare and stoichiometric. A learned potential (PET-OMat) chose its cut and starting positions, from which r²SCAN+rVV10 relaxed it, with its middle held. A reconstruction may have been missed.", "The remaining notes are on the crystal's structure and ground state.", "A real form can lie above another if it is made at high pressure or temperature. DFT can also misrank two forms, as r²SCAN puts rutile above anatase, and hcp Co above bcc.", "The gap in r²SCAN+rVV10 is typically 20 to 30% too narrow, by our tests."], "caution": "Some of these results are doubtful; see the notes after them.", "structure": {"cell": {"a": 11.53, "b": 7.187, "c": 11.812, "beta": 111.19}, "sites": [["Cs", "2a", 0.0377, -0.0214, 0.4272], ["Cs", "2a", 0.0085, 0.2105, 0.9087], ["Cs", "2a", 0.1613, 0.5, 0.396], ["Cs", "2a", 0.1887, 0.822, 0.8232], ["Cs", "2a", 0.3292, 0.5731, 0.1504], ["Cs", "2a", 0.364, 0.8721, 0.6179], ["Cs", "2a", 0.4543, 0.0783, 0.0822], ["Cs", "2a", 0.4725, 0.3713, 0.5994], ["Pb", "2a", 0.2124, 0.0764, 0.226], ["Pb", "2a", 0.2532, 0.3162, 0.7843], ["O", "2a", 0.1025, 0.1334, 0.67], ["O", "2a", 0.2081, 0.9503, 0.0564], ["O", "2a", 0.2501, 0.5318, 0.6543], ["O", "2a", 0.2483, 0.8206, 0.3301], ["O", "2a", 0.3932, 0.2072, 0.2946], ["O", "2a", 0.4212, 0.1654, 0.8018]], "relaxed_in": "r²SCAN+rVV10", "starting_structure": "a measured one from the Crystallography Open Database", "slab": {"atoms": 64, "thickness_A": 22.0, "surface_cell": {"a": 7.19, "b": 11.53, "gamma": 90.0}}}, "values": {"surface_energy_J_per_m2": 0.24, "ionisation_energy_eV": 1.69, "electron_affinity_eV": -0.58, "ionisation_energy_hse06_eV": 2.02, "electron_affinity_hse06_eV": -0.85, "tensile_surface_stress_averaged_over_directions_N_per_m": 0.5, "outer_atoms_move_out_from_slab_middle_A": {"Cs": 0.36}}, "ground_state": {"method": "r²SCAN+rVV10", "program": "dft", "energy_above_hull_meV_per_atom": 26, "magnetic_order": "none"}, "notes_on_the_results": {"notes": ["The ionisation energy lies outside the usual range, so it may be wrong.", "The slab's lowest empty level lies 1.1 eV below the crystal's conduction band. It isn't counted as a state of the face, since it is bound by under 0.7 eV, if at all, and so probably spreads into the vacuum.", "The values leave out spin–orbit coupling, which takes the crystal's gap from 2.27 to 2.29 eV, and can move both band edges.", "Another cut of this face gives 0.28 J/m².", "The remaining notes are on the crystal's structure and ground state.", "The crystal's relaxation moved far from the starting structure.", "The crystal lies 26 meV per atom above another structure of this formula, one built by analogy with a form of Cs₄SnO₃, in space group P-1."]}, "run_times": {"this_property": ["The learned potential PET-OMat, first guess at the structure, which DFT may not use (32 atoms): 12 s on 4 vCPUs (AMD EPYC).", "The learned potential PET-OMat, screening and relaxations of candidate slabs, 3 runs (at most 128 atoms): from 82 s (1 face) to 12 min (15 faces) on 16 vCPUs, summing to 17 min.", "r²SCAN+rVV10 relaxation in a fixed cell, 8 runs (6 k-points, cell with vacuum): from 24 s (32 atoms, 5 steps) to 2.8 min (96 atoms, 8 steps) on 16 vCPUs, summing to 10 min.", "r²SCAN+rVV10 single point, 19 runs: from 8 s (32 atoms, 4 k-points, cell with vacuum) to 10 min (96 atoms, 40 k-points, cell with vacuum) on 16 vCPUs, summing to 21 min.", "r²SCAN+rVV10 single point with band energies, 6 runs: from 10 s (32 atoms, 12 k-points, bands at 1 k-point) to 4.3 min (96 atoms, 12 k-points, bands at 17 k-points, cell with vacuum) on 16 vCPUs, summing to 9.0 min.", "HSE06 single point with band energies (32 atoms, 12 k-points, bands at 5 k-points): 67 s on 32 vCPUs (AMD EPYC).", "HSE06 single point, 3 runs (32 atoms, 4 k-points, cell with vacuum): 44 to 67 s each on 16 vCPUs, summing to 2.9 min.", "Together these used 17 vCPU-hours.", "These runs were for 5 cuts of its faces together."]}}